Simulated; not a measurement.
{"formula": "MnNiPd14", "space_group": "P4/mmm", "property": "magnetic ground state among collinear orders", "method": {"name": "r²SCAN", "program": "dft", "known_error": "On metals of V to Ni other than oxides and halides in our tests, it told rightly whether a magnet has a net moment or is an antiferromagnet in 82 of 96, made strong magnets' net moments 14% too large on average, and gave moments to 13 of 22 that have no magnetic order. Its competing phases and elements may have used any of our builds. Put on one zero, their energies agreed within 0.13 meV per atom in nine of ten, but about one magnetic run in fifty ended in another state."}, "notes": ["The moments are spins alone, and a site's is that within a sphere whose radius is about 0.4 of its atom's shortest bond.", "A label such as Pd1 counts that element's sites, in the structure's order.", "Moments that are too large can reverse the polarisation's sign, as they do in iron.", "In our tests r²SCAN made most magnetic metals' net moments too large, a few by over half. A weak moment can be several times too large, and even a large one may not be real."], "caution": "Some of these results are doubtful; see the notes after them.", "values": {"magnetic_order": "ferromagnetic", "kind_of_order_is_decided_in_this_method": true, "net_moment_μB_per_formula_unit": 9.99, "magnetisation_T": 0.5, "site_moments_μB": {"Mn": 4.15, "Ni": 1.17, "Pd1": 0.32, "Pd2": 0.14, "Pd3": 0.36, "Pd4": 0.4, "Pd5": 0.36}, "spin_polarisation_at_fermi_level_percent": -53, "list_of_orders": [{"order": "parallel spins", "energy_meV_per_magnetic_atom": 0}, {"order": "spins opposed in half of the Mn–Mn pairs at 5.49 Å and none at 7.81 Å", "energy_meV_per_magnetic_atom": 19.7}, {"order": "spins opposed in half of the Mn–Mn pairs at 5.49 Å and all at 7.81 Å", "energy_meV_per_magnetic_atom": 21}, {"order": "spins opposed in all of the Mn–Mn pairs at 5.49 Å and none at 7.81 Å", "energy_meV_per_magnetic_atom": 22}]}, "structure": {"cell": {"a": 5.486, "c": 7.812}, "sites": [["Mn", "1a", 0, 0, 0], ["Ni", "1c", 0.5, 0.5, 0], ["Pd", "1b", 0, 0, 0.5], ["Pd", "1d", 0.5, 0.5, 0.5], ["Pd", "2e", 0, 0.5, 0.5], ["Pd", "2f", 0, 0.5, 0], ["Pd", "8r", 0.2514, 0.2514, 0.2437]], "relaxed_in": "r²SCAN", "starting_structure": "a calculated one from the Alexandria database"}, "ground_state": {"method": "r²SCAN", "program": "dft", "energy_above_hull_meV_per_atom": 12}, "notes_on_the_results": {"notes": ["By their coarse meshes of k-points, the list's energies can be several meV off.", "The polarisation is averaged over about 0.1 eV, and is negative since it favours the minority spin.", "This is the lowest state found from eight collinear starts. The list's distances and energies, per Mn or Ni atom, are from rougher runs with fewer k-points, on the structure relaxed from parallel spins. With the two compared states relaxed and with the full k-points, the best other state lies 10.9 meV per Mn or Ni atom higher. The list leaves out further states, from +25 up."]}}